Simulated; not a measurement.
{"formula": "Ba4Nb2TeO12", "space_group": "R3m", "property": "point defect", "of": {"defect": "Ba vacancy", "site": ["Ba", "3a", 0, 0, 0.1478]}, "method": {"name": "HSE06 supercell at one k-point, with the atoms held where r²SCAN left them after a search in PBEsol, and corrected for its size", "program": "VASP 6.6.1, with our DFT code for the band gap and the permittivities, and pydefect 0.10.1 for the correction", "known_error": "This sort of defect wasn't checked systematically, but donors' levels deeper than 0.1 eV were 0.3 eV from measured ones on average, and anion vacancies' 0.5 eV; it binds localised holes less deeply than our study in r²SCAN, by up to 2 eV in the widest gaps."}, "notes": ["At a charge of 0 or above, the vacancy's holes can bond the anions around it in many ways. So further starting structures brought those anions together, or moved one towards the empty site. The most promising new structures, if any, were also relaxed in r²SCAN, and count where it finds them clearly lower. A still lower one isn't ruled out.", "Each charge's spin was chosen at a k-point that splits degenerate levels, and in PBEsol unless another came close there, so a higher one may be the true one. Only the nearest neighbours are listed, so longer bonds may be left out.", "In such a compound of Nb, HSE06's gap may be too wide as well as too narrow, and the levels' depths err with it.", "The remaining notes are on the crystal's structure and ground state.", "In a wide-gap oxide of Ti, V, Nb, Ta, Mo or W, the gap in r²SCAN is typically 0 to 15% below the measured edge of absorption, by our tests."], "caution": "Some of these results are doubtful; see the notes after them.", "structure": {"cell": {"a": 5.793, "c": 28.393}, "sites": [["Ba", "3a", 0, 0, 0], ["Ba", "3a", 0, 0, 0.1478], ["Ba", "3a", 0, 0, 0.4228], ["Ba", "3a", 0, 0, 0.576], ["Nb", "3a", 0, 0, 0.2854], ["Nb", "3a", 0, 0, 0.8642], ["Te", "3a", 0, 0, 0.7063], ["O", "9b", 0.161, 0.839, 0.7402], ["O", "9b", 0.1695, 0.8305, 0.5023], ["O", "9b", 0.1711, 0.8289, 0.9172], ["O", "9b", 0.1721, 0.8279, 0.3299]], "relaxed_in": "r²SCAN", "starting_structure": "a guess, made by putting other elements into another crystal's structure, and relaxing or resizing it with learned potentials"}, "values": {"host_band_gap_eV": 4.43, "stable_charges": null, "transition_levels": [{"charges": "+2/+1", "above_valence_band_eV": 1.01, "below_conduction_band_eV": 3.42}, {"charges": "+1/-2", "above_valence_band_eV": null, "below_conduction_band_eV": null}]}, "ground_state": {"method": "r²SCAN", "program": "our DFT code", "energy_above_hull_meV_per_atom": 1, "magnetic_order": "none"}, "notes_on_the_results": {"notes": ["Charges from +2 to −2 were calculated, in a supercell of 57 atoms whose images lie 10.0 Å apart. There, at one mean-value k-point, away from Γ, VASP relaxed 36 defect structures with PBEsol, and then, with r²SCAN, the best at each charge that the defect held. A relaxation stops, often at its first step in the second functional, once it is predicted to gain under 4 meV more in the first or 8 meV in the second, and that gain is counted. One that runs out of steps may have up to 50 meV left. The size correction (after Kumagai and Oba) uses a static permittivity of 17 to 35 by axis. Of three sites it is on the one that is lowest at a charge of −2, by 0.18 and 0.71 eV in PBEsol. Its other charges were started only there, and on another site its levels may differ. Of the four sites that Ba has, only three were calculated.", "VASP then ran HSE06 on five of the defect's structures and on the perfect cell, with the atoms held. Those are the states that were stable in r²SCAN or might become so, and the hybrid hasn't tested any other charge. The valence-band top is the perfect cell's highest level, moved by r²SCAN's step from its k-point to the true top, and the gap of 4.4 eV is HSE06's by our DFT code. These values leave out spin–orbit coupling, which narrows the ground state's gap by 0.02 eV.", "The study in r²SCAN has these doubts. The closed shell at a charge of 0 came out unstable beside a stable open one, from whose structure it wasn't started. So a lower form or spin of it may have been missed, and its energy and levels aren't settled. By this method a hole also traps itself in the perfect crystal, by 0.74 eV, so no more than the rest of its depth binds it to the defect. The hybrid ran only on its structures, so a level beside a charge of 0 isn't settled here either.", "As the Fermi level rises through the gap, the defect's charge seems to go from +2 to +1, then −2. (+2/+1) lies 1.01 eV above the valence-band top and 3.42 eV below the conduction-band bottom. (+1/−2) isn't settled, and came out 1.08 eV above the valence-band top and 3.35 eV below the conduction-band bottom. It takes more than one electron at once (negative U), and there the charge 0 lies 0.22 eV higher and −1 lies 0.43 eV higher.", "Counting from the valence-band top, the study from r²SCAN's energies, in the same gap, has (+2/+1) at 1.03 eV; (+1/−1) at 1.03 eV; (−1/−2) at 1.04 eV. That study's energy at a charge of −1 isn't plain r²SCAN's, whose self-interaction tends to spread a carrier. The trapped hole's energy is taken from its orbital, as calculated in the same structure without that carrier. Not all of that study's levels are settled.", "At a charge of −2, its 9 nearest O (at first 2.73 to 2.96 Å away) move about 0.1 Å outwards. At a charge of +1, with one unpaired electron and 93% of the atoms' spin on two O, one O atom nearby moves 1.0 Å towards the site, and then has 1 O at 1.36 Å, while one other O atom moves 0.9 Å towards the site. At a charge of +2, with two unpaired electrons and 95% of the atoms' spin on two O, one O atom nearby moves 1.4 Å towards the site, and then has 1 O at 1.23 Å, while one other O atom moves 1.2 Å towards the site.", "At a charge of +2, HSE06 leaves a force of 1.9 eV/Å, net of any in the perfect cell, on an atom, so that state might gain up to some tenths of an eV by relaxing. With self-interaction taken out, the study in r²SCAN traps a hole 1.04 eV from the valence-band top, at a charge of −1. Methods can differ by half an eV or more on such a carrier, even on one structure."]}, "run_times": {"this_property": ["Our DFT code, r²SCAN single point (19 atoms, 32 k-points): 12 s on 4 vCPUs (AMD EPYC).", "Our DFT code, HSE06 single point with band energies (19 atoms, 25 k-points, bands at 3 k-points): 44 s on 16 vCPUs (AMD EPYC).", "Our DFT code, r²SCAN single point with band energies (19 atoms, 64 k-points, bands at 4 k-points): 14 s on 4 vCPUs (AMD EPYC).", "Our DFT code, r²SCAN DFPT Γ-point phonons, permittivity and Born charges with their ground state (19 atoms, 32 k-points, further k-points of its own for the field's response): 43 s on 16 vCPUs (AMD EPYC).", "pydefect, finite-size charge corrections, 46 runs: 2 to 3 s each on 4 vCPUs, summing to 1.7 min.", "Its runs, timed or not, include those on the perfect crystal, and the semilocal search for the defect's structures."]}}